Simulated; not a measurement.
{"formula": "La2O3", "space_group": "R-3c", "property": "electronic permittivity and Born charges", "method": {"name": "HSE06 perturbation theory, with the ions held, on the structure from r²SCAN", "program": "dft", "known_error": "In our tests of HSE06 on 19 crystals without moments, the electronic permittivity was typically 2% from the measured one, and at worst 35% too low."}, "notes": ["The indices and the reflectance, at normal incidence, hold well below the gap and above the vibrations, and the polarisability is by Clausius and Mossotti's relation. A single permittivity is a mean over directions, and the single index and the reflectance follow from the mean electronic permittivity. The principal indices are listed lowest first, and the birefringence is their spread.", "Tensors have x along a and y in the plane of a and b, and a Born tensor is that of the atom at its site's listed position, with a row for each direction of the field.", "The structure's stability wasn't tested in HSE06.", "The remaining notes are on the crystal's structure and ground state.", "The gap in r²SCAN is typically 20 to 30% too narrow, by our tests."], "values": {"electronic_permittivity": 3.92, "refractive_index": 1.98, "principal_refractive_indices": [1.951, 1.995, 1.995], "birefringence": 0.045, "reflectance_below_the_gap": 0.108, "electronic_polarisability_Å3_per_formula_unit": 10.4, "electronic_permittivity_tensor": [[3.98, 0, 0], [0, 3.98, 0], [0, 0, 3.8]], "born_charges_e": [{"site": "La", "mean": 4.03, "tensor": [[4.18, 0.05, 0], [-0.05, 4.18, 0], [0, 0, 3.72]]}, {"site": "O", "mean": -2.69, "tensor": [[-2.98, 0, 0], [0, -2.6, 0.59], [0, 0.69, -2.48]]}]}, "measured": ["Measured on La2O3 (P-3m1): electronic permittivity 4 (refractive index squared).", "Measured on La2O3 (P-3m1): electronic permittivity 4 (from refractive index squared).", "Measured on La2O3 (P-3m1): refractive index 2.03 (at 589 nm).", "Measured on La2O3 (phase not stated): refractive index 1.88 (at 525 nm, approximate, for 500-550 nm)."], "structure": {"cell": {"a": 6.251, "c": 15.628}, "sites": [["La", "12c", 0, 0, 0.1374], ["O", "18e", 0.2856, 0, 0.25]], "relaxed_in": "r²SCAN", "starting_structure": "a calculated one from the Alexandria database"}, "ground_state": {"method": "r²SCAN", "program": "dft", "energy_above_hull_meV_per_atom": 51, "magnetic_order": "none"}, "notes_on_the_results": {"notes": ["The remaining notes are on the crystal's structure and ground state.", "The crystal lies 51 meV per atom above another structure of this formula, one from the Materials Project in space group P-3m1."]}, "run_times": {"this_property": ["HSE06 single point (10 atoms, 16 k-points): 7 s on 16 vCPUs (AMD EPYC).", "HSE06 DFPT permittivity and Born charges with their ground state (10 atoms, 16 k-points, further k-points of its own for the field's response): 16 s on 16 vCPUs (AMD EPYC).", "Together these used 6.1 vCPU-minutes."]}}